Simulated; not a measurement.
{"formula": "Er5Ga3", "space_group": "P6_3/mcm", "property": "optical response and colour of a metal", "method": {"name": "r²SCAN", "program": "our DFT code", "known_error": "In our tests on 21 metals, its reflectance near 633 nm missed the measured one by 4 percentage points in the median, but by 19 to 28 in copper, TiN and AuAl₂, and in an earlier test by 38 in VN."}, "notes": ["The spectrum is that of independent particles, without local fields or spin–orbit coupling. The free electrons' damping isn't calculated, but taken as 0.1 eV. The transitions between bands are smeared by 0.1 eV, and their lifetimes, which would smooth peaks and dips, are left out.", "The 4f electrons of Er are held in the core, so every transition from or to them is missing.", "The remaining notes are on the crystal's structure and ground state.", "A real form can lie above another if it is made at high pressure or temperature. DFT can also misrank two forms, as r²SCAN puts rutile above anatase, and hcp Co above bcc.", "Er is calculated as trivalent, with its 4f electrons held in the core, so their moment and levels are left out. Its PAW file is pslibrary's, regenerated with an added f projector that was set by agreement with VASP."], "caution": "Some of these results are doubtful; see the notes after them.", "structure": {"cell": {"a": 8.491, "c": 6.454}, "sites": [["Er", "4d", "1/3", "2/3", 0], ["Er", "6g", 0.2538, 0, 0.25], ["Ga", "6g", 0.6068, 0, 0.25]], "relaxed_in": "r²SCAN", "starting_structure": "a measured one from the Crystallography Open Database"}, "values": {"unscreened_plasma_energy_of_free_electrons_eV": null, "reflectance_percent": null, "colour_CIELAB": null}, "ground_state": {"method": "r²SCAN", "program": "our DFT code", "energy_above_hull_meV_per_atom": 32, "magnetic_order_without_4f_moments": "ferromagnetic", "kind_of_order_is_decided_in_this_method": false}, "notes_on_the_results": {"notes": ["Our DFT code's run for the spectrum lost most of the crystal's weak moments, so these figures aren't those of its magnetic state. They aren't given as values.", "The free electrons' plasma energy is 1.63 eV (1.6 across c and 1.7 along c). The mean ε₁ first rises through zero at 0.31 eV, but with an ε₂ of 88 that is too damped to count as a plasmon. The lowest zero that is sharp, or has little loss, is the plasmon at 13.77 eV.", "The transitions between bands give a mean ε₂ of 62 at 0.5 eV, 30 at 1 eV, 17 at 2 eV, 8.6 at 3 eV and 8.0 at 5 eV. Up to 8 eV, it has a local peak of 9.2 at 5.2 eV. It is already over 1 at 0.3 eV, the lowest energy that is looked at, so no onset is given. A clear window, in which it stays under 1 just above the plasmon, is looked for only where the plasmon lies under 5 eV.", "At 633 nm (1.96 eV) the mean ε is 0.00 + 17i, so that −ε₁/ε₂ is 0.00, and a flat surface reflects 51%, as a mean over polarisations. By axis, ε is 0.15 + 18i across c and −0.32 + 16i along c.", "It reflects 45% at 450 nm, 51% at 550 nm and 51% at 650 nm, with a dip to 49% at 574 nm. In daylight that is a lightness L* of 77, with a* = −5 (red is positive and green negative) and b* = 6 (yellow is positive and blue negative), for a chroma of 7.", "An opaque piece absorbs 47% of sunlight (AM1.5G), and a free film 10 nm thick, with its ε averaged over directions, would pass 28% of daylight.", "A sphere of it in water, far smaller than the wavelength, has a cross-section for absorption, in μm² for each μm³, of 22 from 400 to 700 nm and 6.5 from 700 to 1350 nm, as means over photon energy. Between 0.5 and 5 eV its most prominent peak is at 4.12 eV, where it is 50 and ε is −0.24 + 6.5i for the polarisation that absorbs most. The sphere's plasmon needs ε₁ near −3.5 and a small ε₂.", "From 800 to 2500 nm the transitions between bands give a mean ε₂ of 32. Within that range their ε₂ is 62 at 0.5 eV, 42 at 0.75 eV, 30 at 1 eV, 22 at 1.25 eV and 20 at 1.5 eV.", "From 0.50 eV to 1.20 eV, ε₁ is negative for one polarisation and positive for another, and that is the widest of several such stretches. But to count as hyperbolic it has to be larger in size than ε₂ in both, and no such range is 0.05 eV wide. Within that stretch it comes nearest at 0.80 eV, where ε is −9.5 + 39i across c and 13 + 40i along c.", "The remaining notes are on the crystal's structure and ground state.", "Another structure of this formula, one built by analogy with a form of Ho₅Ga₃, in space group P4/ncc, lies 20 meV per atom below the crystal.", "The magnetic order is undecided, since a rougher run with opposed spins, which are slight within the atomic spheres, ended near or below parallel spins and wasn't followed up. DFT often gives a metal weak moments, outside its 4f shells, that the real one lacks, so this one's may not be real."]}, "run_times": {"this_property": ["Our DFT code, r²SCAN single point with independent-particle optics (16 atoms, 288 k-points, 161 empty bands, spin-polarised): 89 min on 16 vCPUs (AMD EPYC)."]}}